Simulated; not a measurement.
{"series": "dissociative adsorption, as the crystal changes (reaction: SiH₂I₂(g) → SiH₂I* + I*; face: (110); cover of the other sites: H; site: two bonded surface atoms)", "what_changes": "the crystal", "about": "These values are gathered from the members' own records, and the series may have further members that aren't given here. A pair of members is compared in the methods that have both. The methods disagree on it if two put it in opposite orders, each by more than any stated margin, and it's otherwise too close to tell if one is within that margin. Signs are counted likewise. A percentage is null where the mean size is within the margin. Agreement between methods doesn't show that they're right.", "quantities": [{"quantity": "the adsorption energy, in eV", "methods_and_checks": ["Plane-wave PAW DFT on slabs in the DFT code, with no zero-point terms. A learned potential proposed the structures, r²SCAN+rVV10 converged them, and any other method is a single point on those. This sort of step missed our check against measurements. Against 3 measured activation energies of hydrides' and HCl's sticking on Si(001) and Ge(001), with zero-point terms added and the lowest of our mechanisms for each, r²SCAN+rVV10 was off by 0.33 eV on average (98% of their mean size), and too low in each. On the same structures the error was 0.26 eV (77%) in HSE06-D3(BJ), 0.21 eV (62%) in rev-vdW-DF2, 0.19 eV (57%) in RPBE. An apparent activation energy of sticking is only a rough measure of the saddle's energy from the gas. RPBE has no dispersion term, so can put a state that dispersion binds, as it does a large adsorbed molecule, far too high. The methods' agreement is therefore also counted without it. A value “on a cluster” is a hybrid's on the slab, corrected to the named method on a cluster that is cut from it, and so isn't independent of that hybrid's."], "members": [{"member": "Ge, at two bonded surface atoms (bare Ge and bare Ge)", "r²SCAN+rVV10": -0.57, "HSE06-D3(BJ)": -0.8, "rev-vdW-DF2": -0.48, "RPBE": 0.21, "ωB97M-V on a cluster": -0.72}, {"member": "Si, at two bonded surface atoms (bare Si and bare Si)", "r²SCAN+rVV10": -0.67, "CCSD(T) on a cluster": -0.72, "HSE06-D3(BJ)": -0.93, "rev-vdW-DF2": -0.63, "RPBE": 0.1, "ωB97M-V on a cluster": -0.78}], "agreement": {"margin": 0.03, "all methods but RPBE and ωB97M-V on a cluster and CCSD(T) on a cluster": {"on_each_member's_sign": {"agree": 2, "disagree": 0}, "on_each_pair's_order": {"agree": 1, "disagree": 0}}, "all methods": {"on_each_member's_sign": {"agree": 0, "disagree": 2}, "on_each_pair's_order": {"agree": 1, "disagree": 0}}, "HSE06-D3(BJ) against r²SCAN+rVV10": {"on_each_member's_sign": {"agree": 2, "disagree": 0}, "on_each_pair's_order": {"agree": 1, "disagree": 0}, "mean_difference": -0.245, "mean_absolute_difference_as_percent_of_the_mean_size": 39.5, "mean_absolute_difference_in_changes_between_members_as_percent_of_their_mean_size": 30.0}, "rev-vdW-DF2 against r²SCAN+rVV10": {"on_each_member's_sign": {"agree": 2, "disagree": 0}, "on_each_pair's_order": {"agree": 1, "disagree": 0}, "mean_difference": 0.065, "mean_absolute_difference_as_percent_of_the_mean_size": 10.5, "mean_absolute_difference_in_changes_between_members_as_percent_of_their_mean_size": 50.0}, "RPBE against r²SCAN+rVV10": {"on_each_member's_sign": {"agree": 0, "disagree": 2}, "on_each_pair's_order": {"agree": 1, "disagree": 0}, "mean_difference": 0.775, "mean_absolute_difference_as_percent_of_the_mean_size": 125.0, "mean_absolute_difference_in_changes_between_members_as_percent_of_their_mean_size": 10.0}, "ωB97M-V on a cluster against r²SCAN+rVV10": {"on_each_member's_sign": {"agree": 2, "disagree": 0}, "on_each_pair's_order": {"agree": 1, "disagree": 0}, "mean_difference": -0.13, "mean_absolute_difference_as_percent_of_the_mean_size": 21.0, "mean_absolute_difference_in_changes_between_members_as_percent_of_their_mean_size": 40.0}}}, {"quantity": "the reaction energy, in eV", "methods_and_checks": ["Plane-wave PAW DFT on slabs in the DFT code, with no zero-point terms. A learned potential proposed the structures, r²SCAN+rVV10 converged them, and any other method is a single point on those. This sort of step missed our check against measurements. Against 3 measured activation energies of hydrides' and HCl's sticking on Si(001) and Ge(001), with zero-point terms added and the lowest of our mechanisms for each, r²SCAN+rVV10 was off by 0.33 eV on average (98% of their mean size), and too low in each. On the same structures the error was 0.26 eV (77%) in HSE06-D3(BJ), 0.21 eV (62%) in rev-vdW-DF2, 0.19 eV (57%) in RPBE. An apparent activation energy of sticking is only a rough measure of the saddle's energy from the gas. RPBE has no dispersion term, so can put a state that dispersion binds, as it does a large adsorbed molecule, far too high. The methods' agreement is therefore also counted without it. A value “on a cluster” is a hybrid's on the slab, corrected to the named method on a cluster that is cut from it, and so isn't independent of that hybrid's."], "members": [{"member": "Ge, at two bonded surface atoms (bare Ge and bare Ge)", "r²SCAN+rVV10": -2.11, "HSE06-D3(BJ)": -2.45, "rev-vdW-DF2": -1.71, "RPBE": -0.76, "ωB97M-V on a cluster": -2.36}, {"member": "Si, at two bonded surface atoms (bare Si and bare Si)", "r²SCAN+rVV10": -2.7, "CCSD(T) on a cluster": -2.9, "HSE06-D3(BJ)": -3.02, "rev-vdW-DF2": -2.49, "RPBE": -1.47, "ωB97M-V on a cluster": -2.9}], "agreement": {"margin": 0.03, "all methods but RPBE and ωB97M-V on a cluster and CCSD(T) on a cluster": {"on_each_member's_sign": {"agree": 2, "disagree": 0}, "on_each_pair's_order": {"agree": 1, "disagree": 0}}, "all methods": {"on_each_member's_sign": {"agree": 2, "disagree": 0}, "on_each_pair's_order": {"agree": 1, "disagree": 0}}, "HSE06-D3(BJ) against r²SCAN+rVV10": {"on_each_member's_sign": {"agree": 2, "disagree": 0}, "on_each_pair's_order": {"agree": 1, "disagree": 0}, "mean_difference": -0.33, "mean_absolute_difference_as_percent_of_the_mean_size": 13.7, "mean_absolute_difference_in_changes_between_members_as_percent_of_their_mean_size": 3.4}, "rev-vdW-DF2 against r²SCAN+rVV10": {"on_each_member's_sign": {"agree": 2, "disagree": 0}, "on_each_pair's_order": {"agree": 1, "disagree": 0}, "mean_difference": 0.305, "mean_absolute_difference_as_percent_of_the_mean_size": 12.7, "mean_absolute_difference_in_changes_between_members_as_percent_of_their_mean_size": 32.2}, "RPBE against r²SCAN+rVV10": {"on_each_member's_sign": {"agree": 2, "disagree": 0}, "on_each_pair's_order": {"agree": 1, "disagree": 0}, "mean_difference": 1.29, "mean_absolute_difference_as_percent_of_the_mean_size": 53.6, "mean_absolute_difference_in_changes_between_members_as_percent_of_their_mean_size": 20.3}, "ωB97M-V on a cluster against r²SCAN+rVV10": {"on_each_member's_sign": {"agree": 2, "disagree": 0}, "on_each_pair's_order": {"agree": 1, "disagree": 0}, "mean_difference": -0.225, "mean_absolute_difference_as_percent_of_the_mean_size": 9.4, "mean_absolute_difference_in_changes_between_members_as_percent_of_their_mean_size": 8.5}}}]}